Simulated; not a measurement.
{"material": "amorphous Zr₀.₈Si₀.₂O₂ on 4H-SiC", "family": "amorphous insulators on GaN and silicon carbide", "design": {"channel": "4H-SiC", "host": "Zr", "guest": "Si", "share": 0.2, "nitrogen": 0}, "what": "one periodic stack of partly crystallised Zr₀.₈Si₀.₂O₂ and 4H-SiC(0001), with two interfaces", "formula": "Zr24C120H24O72Si126", "method": "Quenched from the melt with the learned potential PET-MAD, and partly relaxed in r²SCAN with the channel's inner planes held. The barriers use this stack's line-up, HSE06 edges for the channel, and dielectric-dependent PBE0 edges for the vibrating glass. The channel is two mirrored halves, whose backs are capped with hydrogen and face each other across a gap.", "check_against_measurements": {"summary": "Barriers for holes were compared with 18 photoemission values from three groups, mostly of simple oxides on GaN. A change of insulator within one group's values was 0.63 eV off, against 1.03 eV for predicting no change, but among the metal oxides alone it was hardly better than predicting no change. Barriers for electrons failed the same check (1.6 eV off, no better than no change), and oxynitrides, the interface's own dipole and the other properties are unchecked.", "properties": {"barrier for holes": {"bar": "missed, with an error in a change of 0.63 eV, where 0.5 was allowed and predicting no change gives 1.03", "least_change_taken_as_resolved": "0.65 eV"}}, "failed": {"barrier for electrons": "an error in a change of 1.63 eV, against a bar of 0.50 and 1.60 for predicting no change"}}, "known_limit": "Against 12 measured cases on GaN and SiC, ten of this method's conduction edges were within about 0.8 eV, as often high as low. MgO's was about 3 eV too low, and that of an oxide of Al and Ti 1.5 eV too high. So a change in the barrier for electrons between insulators was no better than predicting none.", "caveats": ["By our own rule, a cell is partly crystallised if its cations' strongest Bragg peak is over half a perfect crystal's. Glassy ones have 0.15 to 0.4 of it, and some lie between.", "The hybrid's gaps of these glasses can miss those of real films by about 2 eV either way. Silica's is 9.9 eV against a measured 8.9 (Afanas'ev and Stesmans, 2000), and MgO's barriers on GaN are 2.3 eV for holes and 0.1 for electrons, against a measured 1.2 and 2.8 (Supardan and colleagues, 2019)."], "quench_ps": 13.8, "partly_crystallised": true, "strongest_bragg_peak_of_the_cations": 0.568, "barriers_ev": {"electrons": 0.709, "holes": 2.256}, "r2scan_gap_at_one_k_point_ev": 2.715, "largest_force_left_ev_angstrom": 0.087, "structure_from_learned_potential": {"lattice_angstrom": [[9.228, 5.328, 0.0], [-9.228, 5.328, 0.0], [0.0, 0.0, 43.835]], "sites_fractional": [["Si", 0.0034, 0.5071, 0.6274], ["Si", 0.1656, 0.8353, 0.6261], ["Si", 0.0009, 0.0071, 0.6275], ["Si", 0.171, 0.3371, 0.6253], ["Si", 0.3309, 0.6698, 0.6247], ["Si", 0.3334, 0.1673, 0.6253], ["Si", 0.4991, 0.5026, 0.6227], ["Si", 0.6687, 0.8374, 0.6253], ["Si", 0.5002, 0.9996, 0.6236], ["Si", 0.6645, 0.3342, 0.6255], ["Si", 0.8267, 0.6703, 0.629], ["Si", 0.8359, 0.1726, 0.6221], ["C", 0.1667, 0.671, 0.6105], ["C", 0.3326, 0.0015, 0.6109], ["C", 0.1672, 0.1681, 0.6115], ["C", 0.3324, 0.5037, 0.61], ["C", 0.5014, 0.8335, 0.611], ["C", 0.4983, 0.3338, 0.6106], ["C", 0.6673, 0.6711, 0.6109], ["C", 0.8345, 0.002, 0.6108], ["C", 0.6663, 0.1693, 0.6099], ["C", 0.8324, 0.5048, 0.6136], ["C", 0.9964, 0.836, 0.6137], ["C", 0.0048, 0.3404, 0.6112], ["Si", 0.1665, 0.6672, 0.5679], ["Si", 0.3329, 0.0002, 0.5678], ["Si", 0.1665, 0.1665, 0.568], ["Si", 0.3325, 0.5005, 0.5674], ["Si", 0.5003, 0.8329, 0.5676], ["Si", 0.4994, 0.3327, 0.5676], ["Si", 0.6676, 0.6679, 0.5678], ["Si", 0.8337, 0.9995, 0.5677], ["Si", 0.6663, 0.1674, 0.5673], ["Si", 0.8334, 0.5016, 0.569], ["Si", 0.9987, 0.8334, 0.569], ["Si", 0.0016, 0.3355, 0.5679], ["C", 0.1667, 0.5, 0.5535], ["C", 0.3333, 0.8333, 0.5535], ["C", 0.1667, 1.0, 0.5535], ["C", 0.3333, 0.3333, 0.5535], ["C", 0.5, 0.6667, 0.5535], ["C", 0.5, 0.1667, 0.5535], ["C", 0.6667, 0.5, 0.5535], ["C", 0.8333, 0.8333, 0.5535], ["C", 0.6667, 1.0, 0.5535], ["C", 0.8333, 0.3333, 0.5535], ["C", 0.0, 0.6667, 0.5535], ["C", 0.0, 0.1667, 0.5535], ["Si", 0.1667, 0.5, 0.5103], ["Si", 0.3333, 0.8333, 0.5103], ["Si", 0.1667, 1.0, 0.5103], ["Si", 0.3333, 0.3333, 0.5103], ["Si", 0.5, 0.6667, 0.5103], ["Si", 0.5, 0.1667, 0.5103], ["Si", 0.6667, 0.5, 0.5103], ["Si", 0.8333, 0.8333, 0.5103], ["Si", 0.6667, 1.0, 0.5103], ["Si", 0.8333, 0.3333, 0.5103], ["Si", 0.0, 0.6667, 0.5103], ["Si", 0.0, 0.1667, 0.5103], ["C", 0.1667, 0.6667, 0.4959], ["C", 0.3333, 0.0, 0.4959], ["C", 0.1667, 0.1667, 0.4959], ["C", 0.3333, 0.5, 0.4959], ["C", 0.5, 0.8333, 0.4959], ["C", 0.5, 0.3333, 0.4959], ["C", 0.6667, 0.6667, 0.4959], ["C", 0.8333, 0.0, 0.4959], ["C", 0.6667, 0.1667, 0.4959], ["C", 0.8333, 0.5, 0.4959], ["C", 0.0, 0.8333, 0.4959], ["C", 0.0, 0.3333, 0.4959], ["Si", 0.1667, 0.6667, 0.4528], ["Si", 0.3333, 0.0, 0.4528], ["Si", 0.1667, 0.1667, 0.4528], ["Si", 0.3333, 0.5, 0.4528], ["Si", 0.5, 0.8333, 0.4528], ["Si", 0.5, 0.3333, 0.4528], ["Si", 0.6667, 0.6667, 0.4528], ["Si", 0.8333, 0.0, 0.4528], ["Si", 0.6667, 0.1667, 0.4528], ["Si", 0.8333, 0.5, 0.4528], ["Si", 0.0, 0.8333, 0.4528], ["Si", 0.0, 0.3333, 0.4528], ["C", 1.0, 0.5, 0.4386], ["C", 0.1667, 0.8333, 0.4386], ["C", 0.0, 0.0, 0.4386], ["C", 0.1667, 0.3333, 0.4386], ["C", 0.3333, 0.6667, 0.4386], ["C", 0.3333, 0.1667, 0.4386], ["C", 0.5, 0.5, 0.4386], ["C", 0.6667, 0.8333, 0.4386], ["C", 0.5, 1.0, 0.4386], ["C", 0.6667, 0.3333, 0.4386], ["C", 0.8333, 0.6667, 0.4386], ["C", 0.8333, 0.1667, 0.4386], ["Si", 1.0, 0.5, 0.3954], ["Si", 0.1667, 0.8333, 0.3954], ["Si", 0.0, 0.0, 0.3954], ["Si", 0.1667, 0.3333, 0.3954], ["Si", 0.3333, 0.6667, 0.3954], ["Si", 0.3333, 0.1667, 0.3954], ["Si", 0.5, 0.5, 0.3954], ["Si", 0.6667, 0.8333, 0.3954], ["Si", 0.5, 1.0, 0.3954], ["Si", 0.6667, 0.3333, 0.3954], ["Si", 0.8333, 0.6667, 0.3954], ["Si", 0.8333, 0.1667, 0.3954], ["C", 0.1667, 0.6667, 0.381], ["C", 0.3333, 0.0, 0.381], ["C", 0.1667, 0.1667, 0.381], ["C", 0.3333, 0.5, 0.381], ["C", 0.5, 0.8333, 0.381], ["C", 0.5, 0.3333, 0.381], ["C", 0.6667, 0.6667, 0.381], ["C", 0.8333, 0.0, 0.381], ["C", 0.6667, 0.1667, 0.381], ["C", 0.8333, 0.5, 0.381], ["C", 0.0, 0.8333, 0.381], ["C", 0.0, 0.3333, 0.381], ["H", 0.1667, 0.6667, 0.3566], ["H", 0.3333, 0.0, 0.3566], ["H", 0.1667, 0.1667, 0.3566], ["H", 0.3333, 0.5, 0.3566], ["H", 0.5, 0.8333, 0.3566], ["H", 0.5, 0.3333, 0.3566], ["H", 0.6667, 0.6667, 0.3566], ["H", 0.8333, 0.0, 0.3566], ["H", 0.6667, 0.1667, 0.3566], ["H", 0.8333, 0.5, 0.3566], ["H", 0.0, 0.8333, 0.3566], ["H", 0.0, 0.3333, 0.3566], ["Si", 0.0001, 0.5023, 0.0004], ["Si", 0.1663, 0.8331, 0.0006], ["Si", 0.9991, 0.0031, 0.9981], ["Si", 0.1752, 0.3333, 0.0001], ["Si", 0.3323, 0.6652, 0.0], ["Si", 0.3322, 0.165, 0.0002], ["Si", 0.497, 0.503, 0.997], ["Si", 0.6671, 0.835, 0.9999], ["Si", 0.5002, 0.0014, 0.999], ["Si", 0.6685, 0.3329, 0.0001], ["Si", 0.8336, 0.6679, 0.0004], ["Si", 0.8361, 0.1672, 1.0], ["C", 0.166, 0.6667, 0.0145], ["C", 0.3328, 0.9987, 0.0143], ["C", 0.1657, 0.1642, 0.0145], ["C", 0.3348, 0.5013, 0.0149], ["C", 0.499, 0.8336, 0.0136], ["C", 0.5003, 0.3354, 0.0129], ["C", 0.6661, 0.6662, 0.0131], ["C", 0.8346, 0.0012, 0.0144], ["C", 0.6687, 0.1665, 0.0144], ["C", 0.834, 0.5009, 0.0145], ["C", 1.0, 0.8363, 0.0138], ["C", 0.0043, 0.3362, 0.0128], ["Si", 0.1665, 0.6664, 0.0576], ["Si", 0.3332, 0.9996, 0.0573], ["Si", 0.1663, 0.1659, 0.0573], ["Si", 0.334, 0.5001, 0.0574], ["Si", 0.4998, 0.8335, 0.057], ["Si", 0.4999, 0.3342, 0.0566], ["Si", 0.6661, 0.6661, 0.0568], ["Si", 0.8337, 0.0002, 0.0573], ["Si", 0.6668, 0.1662, 0.0573], ["Si", 0.8334, 0.5001, 0.0576], ["Si", 0.0, 0.8345, 0.0571], ["Si", 0.001, 0.3342, 0.057], ["C", 0.1667, 0.5, 0.0717], ["C", 0.3333, 0.8333, 0.0717], ["C", 0.1667, 1.0, 0.0717], ["C", 0.3333, 0.3333, 0.0717], ["C", 0.5, 0.6667, 0.0717], ["C", 0.5, 0.1667, 0.0717], ["C", 0.6667, 0.5, 0.0717], ["C", 0.8333, 0.8333, 0.0717], ["C", 0.6667, 1.0, 0.0717], ["C", 0.8333, 0.3333, 0.0717], ["C", 0.0, 0.6667, 0.0717], ["C", 0.0, 0.1667, 0.0717], ["Si", 0.1667, 0.5, 0.1149], ["Si", 0.3333, 0.8333, 0.1149], ["Si", 0.1667, 1.0, 0.1149], ["Si", 0.3333, 0.3333, 0.1149], ["Si", 0.5, 0.6667, 0.1149], ["Si", 0.5, 0.1667, 0.1149], ["Si", 0.6667, 0.5, 0.1149], ["Si", 0.8333, 0.8333, 0.1149], ["Si", 0.6667, 1.0, 0.1149], ["Si", 0.8333, 0.3333, 0.1149], ["Si", 0.0, 0.6667, 0.1149], ["Si", 0.0, 0.1667, 0.1149], ["C", 0.1667, 0.6667, 0.1293], ["C", 0.3333, 0.0, 0.1293], ["C", 0.1667, 0.1667, 0.1293], ["C", 0.3333, 0.5, 0.1293], ["C", 0.5, 0.8333, 0.1293], ["C", 0.5, 0.3333, 0.1293], ["C", 0.6667, 0.6667, 0.1293], ["C", 0.8333, 0.0, 0.1293], ["C", 0.6667, 0.1667, 0.1293], ["C", 0.8333, 0.5, 0.1293], ["C", 0.0, 0.8333, 0.1293], ["C", 0.0, 0.3333, 0.1293], ["Si", 0.1667, 0.6667, 0.1723], ["Si", 0.3333, 0.0, 0.1723], ["Si", 0.1667, 0.1667, 0.1723], ["Si", 0.3333, 0.5, 0.1723], ["Si", 0.5, 0.8333, 0.1723], ["Si", 0.5, 0.3333, 0.1723], ["Si", 0.6667, 0.6667, 0.1723], ["Si", 0.8333, 0.0, 0.1723], ["Si", 0.6667, 0.1667, 0.1723], ["Si", 0.8333, 0.5, 0.1723], ["Si", 0.0, 0.8333, 0.1723], ["Si", 0.0, 0.3333, 0.1723], ["C", 1.0, 0.5, 0.1866], ["C", 0.1667, 0.8333, 0.1866], ["C", 0.0, 0.0, 0.1866], ["C", 0.1667, 0.3333, 0.1866], ["C", 0.3333, 0.6667, 0.1866], ["C", 0.3333, 0.1667, 0.1866], ["C", 0.5, 0.5, 0.1866], ["C", 0.6667, 0.8333, 0.1866], ["C", 0.5, 1.0, 0.1866], ["C", 0.6667, 0.3333, 0.1866], ["C", 0.8333, 0.6667, 0.1866], ["C", 0.8333, 0.1667, 0.1866], ["Si", 1.0, 0.5, 0.2298], ["Si", 0.1667, 0.8333, 0.2298], ["Si", 0.0, 0.0, 0.2298], ["Si", 0.1667, 0.3333, 0.2298], ["Si", 0.3333, 0.6667, 0.2298], ["Si", 0.3333, 0.1667, 0.2298], ["Si", 0.5, 0.5, 0.2298], ["Si", 0.6667, 0.8333, 0.2298], ["Si", 0.5, 1.0, 0.2298], ["Si", 0.6667, 0.3333, 0.2298], ["Si", 0.8333, 0.6667, 0.2298], ["Si", 0.8333, 0.1667, 0.2298], ["C", 0.1667, 0.6667, 0.2441], ["C", 0.3333, 0.0, 0.2441], ["C", 0.1667, 0.1667, 0.2441], ["C", 0.3333, 0.5, 0.2441], ["C", 0.5, 0.8333, 0.2441], ["C", 0.5, 0.3333, 0.2441], ["C", 0.6667, 0.6667, 0.2441], ["C", 0.8333, 0.0, 0.2441], ["C", 0.6667, 0.1667, 0.2441], ["C", 0.8333, 0.5, 0.2441], ["C", 0.0, 0.8333, 0.2441], ["C", 0.0, 0.3333, 0.2441], ["H", 0.1667, 0.6667, 0.2686], ["H", 0.3333, 0.0, 0.2686], ["H", 0.1667, 0.1667, 0.2686], ["H", 0.3333, 0.5, 0.2686], ["H", 0.5, 0.8333, 0.2686], ["H", 0.5, 0.3333, 0.2686], ["H", 0.6667, 0.6667, 0.2686], ["H", 0.8333, 0.0, 0.2686], ["H", 0.6667, 0.1667, 0.2686], ["H", 0.8333, 0.5, 0.2686], ["H", 0.0, 0.8333, 0.2686], ["H", 0.0, 0.3333, 0.2686], ["O", 0.4278, 0.5258, 0.7945], ["O", 0.406, 0.266, 0.9118], ["O", 0.3439, 0.36, 0.7163], ["Zr", 0.3553, 0.1553, 0.8715], ["Zr", 0.5103, 0.1827, 0.936], ["O", 0.4114, 0.2791, 0.7771], ["O", 0.8143, 0.8584, 0.7155], ["O", 0.2478, 0.6478, 0.903], ["O", 0.3171, 0.6512, 0.963], ["O", 0.9752, 0.4528, 0.885], ["O", 0.717, 0.3256, 0.9049], ["O", 0.0071, 0.689, 0.9117], ["O", 0.3291, 0.1564, 0.963], ["Zr", 0.6841, 0.1788, 0.8694], ["O", 0.7333, 0.3394, 0.7817], ["O", 0.2016, 0.3277, 0.9634], ["O", 0.916, 0.9461, 0.8314], ["O", 0.2064, 0.2218, 0.8773], ["Zr", 0.5554, 0.2549, 0.8092], ["Zr", 0.3583, 0.5209, 0.6875], ["O", 0.5178, 0.0679, 0.7822], ["Zr", 0.8204, 0.0615, 0.6942], ["O", 0.2133, 0.9473, 0.8561], ["O", 0.4979, 0.9904, 0.6606], ["O", 0.1826, 0.5112, 0.7154], ["Zr", 0.7937, 0.966, 0.9284], ["O", 0.7072, 0.7701, 0.7753], ["O", 0.197, 0.9957, 0.9124], ["Zr", 0.3178, 0.5143, 0.9328], ["O", 0.6784, 0.512, 0.7473], ["O", 0.1532, 0.334, 0.7611], ["Si", 0.803, 0.903, 0.7529], ["Zr", 0.1667, 0.1576, 0.9269], ["Zr", 0.0075, 0.1307, 0.8553], ["O", 0.2046, 0.0718, 0.7328], ["O", 0.6041, 0.6536, 0.8457], ["O", 0.762, 0.1207, 0.909], ["O", 0.2289, 0.7837, 0.7848], ["O", 0.8425, 0.172, 0.6585], ["O", 0.3101, 0.8644, 0.7198], ["O", 0.1666, 0.241, 0.82], ["O", 0.9715, 0.0483, 0.9008], ["O", 0.8548, 0.6689, 0.9627], ["O", 0.1656, 0.833, 0.663], ["Zr", 0.1612, 0.1574, 0.778], ["O", 0.4542, 0.0417, 0.8972], ["O", 0.5007, 0.5127, 0.6594], ["O", 0.7977, 0.6797, 0.6673], ["Zr", 0.184, 0.1641, 0.6957], ["O", 0.6766, 0.3272, 0.963], ["Si", 0.0684, 0.363, 0.7341], ["Zr", 0.8709, 0.5426, 0.7578], ["O", 0.1996, 0.3407, 0.6627], ["O", 0.6996, 0.1499, 0.705], ["O", 0.1012, 0.3493, 0.9176], ["O", 0.4962, 0.017, 0.9623], ["O", 0.1941, 0.4716, 0.8514], ["O", 0.9955, 0.6532, 0.7242], ["O", 0.0179, 0.213, 0.7122], ["O", 0.9903, 0.5175, 0.9606], ["O", 0.9963, 0.0153, 0.9601], ["Zr", 0.3198, 0.9702, 0.7574], ["O", 0.9211, 0.3643, 0.744], ["O", 0.5057, 0.11, 0.8423], ["O", 0.2039, 0.0029, 0.7948], ["O", 0.0065, 0.0304, 0.6656], ["O", 0.45, 0.3233, 0.8403], ["O", 0.151, 0.6925, 0.8555], ["Zr", 0.9032, 0.3223, 0.9272], ["O", 0.4801, 0.5153, 0.9602], ["O", 0.725, 0.3668, 0.8448], ["O", 0.5024, 0.1634, 0.732], ["Si", 0.6018, 0.6532, 0.8841], ["O", 0.6758, 0.8463, 0.9633], ["Zr", 0.5155, 0.1462, 0.6871], ["Zr", 0.8286, 0.531, 0.8762], ["O", 0.9009, 0.6903, 0.8456], ["O", 0.9606, 0.0041, 0.7668], ["Si", 0.7073, 0.7327, 0.6891], ["Zr", 0.4791, 0.4678, 0.7548], ["Zr", 0.6838, 0.1723, 0.7514], ["O", 0.1457, 0.8066, 0.9629], ["O", 0.0204, 0.5266, 0.6638], ["Zr", 0.12, 0.8067, 0.8174], ["O", 0.6848, 0.8463, 0.6652], ["O", 0.9247, 0.6975, 0.7898], ["O", 0.3329, 0.1587, 0.6643], ["O", 0.4303, 0.5447, 0.8909], ["Si", 0.1447, 0.5552, 0.874], ["Zr", 0.2286, 0.8452, 0.8943], ["Zr", 0.3546, 0.4453, 0.8354], ["O", 0.7395, 0.0108, 0.7454], ["Si", 0.9975, 0.6748, 0.9482], ["O", 0.6433, 0.318, 0.6625], ["Zr", 0.1514, 0.6906, 0.6949], ["Zr", 0.7868, 0.7527, 0.8177], ["O", 0.8516, 0.1736, 0.9625], ["O", 0.8471, 0.1702, 0.8498], ["O", 0.6679, 0.8147, 0.8979], ["O", 0.3262, 0.667, 0.6627], ["O", 0.6951, 0.5817, 0.8956], ["O", 0.5607, 0.6416, 0.7101]]}, "structure_after_r2scan": {"lattice_angstrom": [[9.228, 5.328, 0.0], [-9.228, 5.328, 0.0], [0.0, 0.0, 43.835]], "sites_fractional": [["Si", 0.0022, 0.5028, 0.6266], ["Si", 0.1652, 0.8321, 0.6266], ["Si", 0.0012, 0.0055, 0.6272], ["Si", 0.1718, 0.3349, 0.6254], ["Si", 0.3306, 0.6672, 0.625], ["Si", 0.335, 0.1658, 0.6253], ["Si", 0.4999, 0.5018, 0.6226], ["Si", 0.6691, 0.8357, 0.625], ["Si", 0.5006, 0.9989, 0.6239], ["Si", 0.6669, 0.3356, 0.625], ["Si", 0.8276, 0.6686, 0.6281], ["Si", 0.8353, 0.1701, 0.6222], ["C", 0.1666, 0.6686, 0.6106], ["C", 0.3326, 0.9991, 0.6112], ["C", 0.1683, 0.1665, 0.6115], ["C", 0.3327, 0.5021, 0.61], ["C", 0.5012, 0.8324, 0.6114], ["C", 0.4993, 0.3332, 0.6106], ["C", 0.6678, 0.6699, 0.6105], ["C", 0.8345, 0.0006, 0.6107], ["C", 0.6666, 0.1685, 0.61], ["C", 0.8337, 0.5041, 0.6128], ["C", 0.9975, 0.8349, 0.6136], ["C", 0.0045, 0.337, 0.6111], ["Si", 0.1665, 0.6669, 0.5679], ["Si", 0.3327, 0.9996, 0.568], ["Si", 0.1668, 0.1662, 0.5681], ["Si", 0.3324, 0.5002, 0.5674], ["Si", 0.5002, 0.8327, 0.5678], ["Si", 0.4994, 0.3326, 0.5676], ["Si", 0.6676, 0.6677, 0.5676], ["Si", 0.8337, 0.9993, 0.5677], ["Si", 0.6663, 0.1671, 0.5674], ["Si", 0.8336, 0.5014, 0.5687], ["Si", 0.9991, 0.8333, 0.569], ["Si", 0.0017, 0.3348, 0.5679], ["C", 0.1667, 0.5, 0.5535], ["C", 0.3333, 0.8333, 0.5535], ["C", 0.1667, 1.0, 0.5535], ["C", 0.3333, 0.3333, 0.5535], ["C", 0.5, 0.6667, 0.5535], ["C", 0.5, 0.1667, 0.5535], ["C", 0.6667, 0.5, 0.5535], ["C", 0.8333, 0.8333, 0.5535], ["C", 0.6667, 1.0, 0.5535], ["C", 0.8333, 0.3333, 0.5535], ["C", 0.0, 0.6667, 0.5535], ["C", 0.0, 0.1667, 0.5535], ["Si", 0.1667, 0.5, 0.5103], ["Si", 0.3333, 0.8333, 0.5103], ["Si", 0.1667, 1.0, 0.5103], ["Si", 0.3333, 0.3333, 0.5103], ["Si", 0.5, 0.6667, 0.5103], ["Si", 0.5, 0.1667, 0.5103], ["Si", 0.6667, 0.5, 0.5103], ["Si", 0.8333, 0.8333, 0.5103], ["Si", 0.6667, 1.0, 0.5103], ["Si", 0.8333, 0.3333, 0.5103], ["Si", 0.0, 0.6667, 0.5103], ["Si", 0.0, 0.1667, 0.5103], ["C", 0.1667, 0.6667, 0.4959], ["C", 0.3333, 0.0, 0.4959], ["C", 0.1667, 0.1667, 0.4959], ["C", 0.3333, 0.5, 0.4959], ["C", 0.5, 0.8333, 0.4959], ["C", 0.5, 0.3333, 0.4959], ["C", 0.6667, 0.6667, 0.4959], ["C", 0.8333, 0.0, 0.4959], ["C", 0.6667, 0.1667, 0.4959], ["C", 0.8333, 0.5, 0.4959], ["C", 0.0, 0.8333, 0.4959], ["C", 0.0, 0.3333, 0.4959], ["Si", 0.1667, 0.6667, 0.4528], ["Si", 0.3333, 0.0, 0.4528], ["Si", 0.1667, 0.1667, 0.4528], ["Si", 0.3333, 0.5, 0.4528], ["Si", 0.5, 0.8333, 0.4528], ["Si", 0.5, 0.3333, 0.4528], ["Si", 0.6667, 0.6667, 0.4528], ["Si", 0.8333, 0.0, 0.4528], ["Si", 0.6667, 0.1667, 0.4528], ["Si", 0.8333, 0.5, 0.4528], ["Si", 0.0, 0.8333, 0.4528], ["Si", 0.0, 0.3333, 0.4528], ["C", 1.0, 0.5, 0.4386], ["C", 0.1667, 0.8333, 0.4386], ["C", 0.0, 0.0, 0.4386], ["C", 0.1667, 0.3333, 0.4386], ["C", 0.3333, 0.6667, 0.4386], ["C", 0.3333, 0.1667, 0.4386], ["C", 0.5, 0.5, 0.4386], ["C", 0.6667, 0.8333, 0.4386], ["C", 0.5, 1.0, 0.4386], ["C", 0.6667, 0.3333, 0.4386], ["C", 0.8333, 0.6667, 0.4386], ["C", 0.8333, 0.1667, 0.4386], ["Si", 1.0, 0.5, 0.3954], ["Si", 0.1667, 0.8333, 0.3954], ["Si", 0.0, 0.0, 0.3954], ["Si", 0.1667, 0.3333, 0.3954], ["Si", 0.3333, 0.6667, 0.3954], ["Si", 0.3333, 0.1667, 0.3954], ["Si", 0.5, 0.5, 0.3954], ["Si", 0.6667, 0.8333, 0.3954], ["Si", 0.5, 1.0, 0.3954], ["Si", 0.6667, 0.3333, 0.3954], ["Si", 0.8333, 0.6667, 0.3954], ["Si", 0.8333, 0.1667, 0.3954], ["C", 0.1667, 0.6667, 0.381], ["C", 0.3333, 0.0, 0.381], ["C", 0.1667, 0.1667, 0.381], ["C", 0.3333, 0.5, 0.381], ["C", 0.5, 0.8333, 0.381], ["C", 0.5, 0.3333, 0.381], ["C", 0.6667, 0.6667, 0.381], ["C", 0.8333, 0.0, 0.381], ["C", 0.6667, 0.1667, 0.381], ["C", 0.8333, 0.5, 0.381], ["C", 0.0, 0.8333, 0.381], ["C", 0.0, 0.3333, 0.381], ["H", 0.1667, 0.6667, 0.3566], ["H", 0.3333, 0.0, 0.3566], ["H", 0.1667, 0.1667, 0.3566], ["H", 0.3333, 0.5, 0.3566], ["H", 0.5, 0.8333, 0.3566], ["H", 0.5, 0.3333, 0.3566], ["H", 0.6667, 0.6667, 0.3566], ["H", 0.8333, 0.0, 0.3566], ["H", 0.6667, 0.1667, 0.3566], ["H", 0.8333, 0.5, 0.3566], ["H", 0.0, 0.8333, 0.3566], ["H", 0.0, 0.3333, 0.3566], ["Si", 0.9979, 0.4982, 0.0006], ["Si", 0.1643, 0.8294, 0.0005], ["Si", 0.9982, 0.0003, 0.9985], ["Si", 0.1738, 0.3311, 0.0004], ["Si", 0.3307, 0.6629, 0.0001], ["Si", 0.3306, 0.1626, 0.0004], ["Si", 0.4965, 0.5008, 0.9976], ["Si", 0.6657, 0.8328, 0.0002], ["Si", 0.4989, 0.999, 0.9995], ["Si", 0.6655, 0.3308, 0.0004], ["Si", 0.8324, 0.6653, 0.0004], ["Si", 0.8345, 0.165, 0.0004], ["C", 0.1645, 0.6639, 0.0145], ["C", 0.3309, 0.996, 0.0142], ["C", 0.1646, 0.1623, 0.0145], ["C", 0.3337, 0.4996, 0.015], ["C", 0.4978, 0.8315, 0.0136], ["C", 0.4983, 0.3332, 0.0132], ["C", 0.6657, 0.6646, 0.0132], ["C", 0.8333, 0.9991, 0.0144], ["C", 0.6673, 0.1649, 0.0144], ["C", 0.8323, 0.4983, 0.0145], ["C", 0.999, 0.8338, 0.0137], ["C", 0.0033, 0.3338, 0.013], ["Si", 0.1662, 0.6659, 0.0575], ["Si", 0.3326, 0.9989, 0.0573], ["Si", 0.166, 0.1655, 0.0574], ["Si", 0.3337, 0.4999, 0.0575], ["Si", 0.4995, 0.8331, 0.057], ["Si", 0.4994, 0.3338, 0.0568], ["Si", 0.6661, 0.6657, 0.0569], ["Si", 0.8335, 0.9998, 0.0573], ["Si", 0.6666, 0.1659, 0.0573], ["Si", 0.833, 0.4996, 0.0576], ["Si", 0.9999, 0.8342, 0.0571], ["Si", 0.001, 0.3339, 0.0571], ["C", 0.1667, 0.5, 0.0717], ["C", 0.3333, 0.8333, 0.0717], ["C", 0.1667, 1.0, 0.0717], ["C", 0.3333, 0.3333, 0.0717], ["C", 0.5, 0.6667, 0.0717], ["C", 0.5, 0.1667, 0.0717], ["C", 0.6667, 0.5, 0.0717], ["C", 0.8333, 0.8333, 0.0717], ["C", 0.6667, 1.0, 0.0717], ["C", 0.8333, 0.3333, 0.0717], ["C", 0.0, 0.6667, 0.0717], ["C", 0.0, 0.1667, 0.0717], ["Si", 0.1667, 0.5, 0.1149], ["Si", 0.3333, 0.8333, 0.1149], ["Si", 0.1667, 1.0, 0.1149], ["Si", 0.3333, 0.3333, 0.1149], ["Si", 0.5, 0.6667, 0.1149], ["Si", 0.5, 0.1667, 0.1149], ["Si", 0.6667, 0.5, 0.1149], ["Si", 0.8333, 0.8333, 0.1149], ["Si", 0.6667, 1.0, 0.1149], ["Si", 0.8333, 0.3333, 0.1149], ["Si", 0.0, 0.6667, 0.1149], ["Si", 0.0, 0.1667, 0.1149], ["C", 0.1667, 0.6667, 0.1293], ["C", 0.3333, 0.0, 0.1293], ["C", 0.1667, 0.1667, 0.1293], ["C", 0.3333, 0.5, 0.1293], ["C", 0.5, 0.8333, 0.1293], ["C", 0.5, 0.3333, 0.1293], ["C", 0.6667, 0.6667, 0.1293], ["C", 0.8333, 0.0, 0.1293], ["C", 0.6667, 0.1667, 0.1293], ["C", 0.8333, 0.5, 0.1293], ["C", 0.0, 0.8333, 0.1293], ["C", 0.0, 0.3333, 0.1293], ["Si", 0.1667, 0.6667, 0.1723], ["Si", 0.3333, 0.0, 0.1723], ["Si", 0.1667, 0.1667, 0.1723], ["Si", 0.3333, 0.5, 0.1723], ["Si", 0.5, 0.8333, 0.1723], ["Si", 0.5, 0.3333, 0.1723], ["Si", 0.6667, 0.6667, 0.1723], ["Si", 0.8333, 0.0, 0.1723], ["Si", 0.6667, 0.1667, 0.1723], ["Si", 0.8333, 0.5, 0.1723], ["Si", 0.0, 0.8333, 0.1723], ["Si", 0.0, 0.3333, 0.1723], ["C", 1.0, 0.5, 0.1866], ["C", 0.1667, 0.8333, 0.1866], ["C", 0.0, 0.0, 0.1866], ["C", 0.1667, 0.3333, 0.1866], ["C", 0.3333, 0.6667, 0.1866], ["C", 0.3333, 0.1667, 0.1866], ["C", 0.5, 0.5, 0.1866], ["C", 0.6667, 0.8333, 0.1866], ["C", 0.5, 1.0, 0.1866], ["C", 0.6667, 0.3333, 0.1866], ["C", 0.8333, 0.6667, 0.1866], ["C", 0.8333, 0.1667, 0.1866], ["Si", 1.0, 0.5, 0.2298], ["Si", 0.1667, 0.8333, 0.2298], ["Si", 0.0, 0.0, 0.2298], ["Si", 0.1667, 0.3333, 0.2298], ["Si", 0.3333, 0.6667, 0.2298], ["Si", 0.3333, 0.1667, 0.2298], ["Si", 0.5, 0.5, 0.2298], ["Si", 0.6667, 0.8333, 0.2298], ["Si", 0.5, 1.0, 0.2298], ["Si", 0.6667, 0.3333, 0.2298], ["Si", 0.8333, 0.6667, 0.2298], ["Si", 0.8333, 0.1667, 0.2298], ["C", 0.1667, 0.6667, 0.2441], ["C", 0.3333, 0.0, 0.2441], ["C", 0.1667, 0.1667, 0.2441], ["C", 0.3333, 0.5, 0.2441], ["C", 0.5, 0.8333, 0.2441], ["C", 0.5, 0.3333, 0.2441], ["C", 0.6667, 0.6667, 0.2441], ["C", 0.8333, 0.0, 0.2441], ["C", 0.6667, 0.1667, 0.2441], ["C", 0.8333, 0.5, 0.2441], ["C", 0.0, 0.8333, 0.2441], ["C", 0.0, 0.3333, 0.2441], ["H", 0.1667, 0.6667, 0.2686], ["H", 0.3333, 0.0, 0.2686], ["H", 0.1667, 0.1667, 0.2686], ["H", 0.3333, 0.5, 0.2686], ["H", 0.5, 0.8333, 0.2686], ["H", 0.5, 0.3333, 0.2686], ["H", 0.6667, 0.6667, 0.2686], ["H", 0.8333, 0.0, 0.2686], ["H", 0.6667, 0.1667, 0.2686], ["H", 0.8333, 0.5, 0.2686], ["H", 0.0, 0.8333, 0.2686], ["H", 0.0, 0.3333, 0.2686], ["O", 0.4307, 0.5056, 0.797], ["O", 0.4011, 0.2542, 0.9113], ["O", 0.3469, 0.3497, 0.7148], ["Zr", 0.3516, 0.1367, 0.8716], ["Zr", 0.5081, 0.1757, 0.9367], ["O", 0.402, 0.2529, 0.7769], ["O", 0.8187, 0.8492, 0.7144], ["O", 0.2465, 0.6351, 0.903], ["O", 0.3151, 0.6469, 0.963], ["O", 0.9748, 0.4388, 0.8849], ["O", 0.717, 0.3051, 0.9052], ["O", 0.003, 0.6767, 0.9119], ["O", 0.327, 0.1529, 0.9631], ["Zr", 0.6758, 0.1528, 0.8699], ["O", 0.7253, 0.3173, 0.7818], ["O", 0.2012, 0.3256, 0.9636], ["O", 0.9148, 0.9204, 0.8307], ["O", 0.2052, 0.2072, 0.8759], ["Zr", 0.5477, 0.2301, 0.8093], ["Zr", 0.3604, 0.5173, 0.6879], ["O", 0.5105, 0.0467, 0.782], ["Zr", 0.824, 0.0578, 0.6938], ["O", 0.2053, 0.9312, 0.8566], ["O", 0.5021, 0.9949, 0.6612], ["O", 0.1815, 0.5008, 0.7154], ["Zr", 0.7966, 0.9492, 0.9287], ["O", 0.7066, 0.7588, 0.7746], ["O", 0.1981, 0.985, 0.9128], ["Zr", 0.3191, 0.5081, 0.934], ["O", 0.6654, 0.4897, 0.7496], ["O", 0.1752, 0.3308, 0.7601], ["Si", 0.7983, 0.8886, 0.7514], ["Zr", 0.1677, 0.1501, 0.9265], ["Zr", 0.0008, 0.1055, 0.8547], ["O", 0.2004, 0.0572, 0.7322], ["O", 0.6, 0.6336, 0.8467], ["O", 0.7676, 0.1035, 0.9088], ["O", 0.2214, 0.7647, 0.7862], ["O", 0.8383, 0.1673, 0.6587], ["O", 0.2915, 0.8295, 0.7223], ["O", 0.1549, 0.2208, 0.8199], ["O", 0.9738, 0.0299, 0.9004], ["O", 0.8525, 0.6644, 0.9627], ["O", 0.1617, 0.8238, 0.6635], ["Zr", 0.1543, 0.1395, 0.7786], ["O", 0.4553, 0.0323, 0.8976], ["O", 0.5036, 0.5145, 0.6592], ["O", 0.7996, 0.6761, 0.6663], ["Zr", 0.187, 0.1552, 0.6953], ["O", 0.6666, 0.3244, 0.9633], ["Si", 0.0751, 0.3537, 0.7352], ["Zr", 0.8625, 0.522, 0.7579], ["O", 0.2023, 0.3372, 0.6627], ["O", 0.7156, 0.1631, 0.7061], ["O", 0.1016, 0.3317, 0.9164], ["O", 0.4947, 0.0126, 0.9626], ["O", 0.193, 0.4605, 0.8509], ["O", 0.9762, 0.6274, 0.7228], ["O", 0.0204, 0.2048, 0.7128], ["O", 0.9862, 0.5087, 0.9605], ["O", 0.996, 0.0102, 0.9602], ["Zr", 0.3111, 0.9503, 0.757], ["O", 0.9304, 0.3524, 0.7478], ["O", 0.4979, 0.0845, 0.842], ["O", 0.193, 0.982, 0.794], ["O", 0.0056, 0.0285, 0.6653], ["O", 0.4433, 0.3003, 0.8396], ["O", 0.1458, 0.6784, 0.856], ["Zr", 0.9047, 0.3061, 0.9266], ["O", 0.4806, 0.5119, 0.9606], ["O", 0.7174, 0.3399, 0.8453], ["O", 0.4945, 0.1356, 0.7313], ["Si", 0.6002, 0.6323, 0.8849], ["O", 0.6729, 0.8417, 0.9635], ["Zr", 0.5321, 0.1563, 0.6867], ["Zr", 0.823, 0.5078, 0.8757], ["O", 0.8876, 0.6607, 0.8443], ["O", 0.9533, 0.9997, 0.7655], ["Si", 0.7076, 0.7263, 0.6881], ["Zr", 0.4638, 0.4417, 0.7563], ["Zr", 0.6787, 0.1519, 0.752], ["O", 0.1406, 0.7983, 0.9628], ["O", 0.014, 0.5138, 0.6631], ["Zr", 0.1109, 0.7882, 0.8176], ["O", 0.6867, 0.8432, 0.6648], ["O", 0.917, 0.6788, 0.789], ["O", 0.3389, 0.1569, 0.6641], ["O", 0.4271, 0.5281, 0.891], ["Si", 0.1438, 0.5422, 0.8739], ["Zr", 0.2216, 0.8296, 0.895], ["Zr", 0.3546, 0.4297, 0.8382], ["O", 0.7256, 0.9877, 0.7425], ["Si", 0.9927, 0.6646, 0.9484], ["O", 0.6542, 0.3282, 0.6621], ["Zr", 0.1379, 0.672, 0.6945], ["Zr", 0.776, 0.7291, 0.8168], ["O", 0.8502, 0.171, 0.963], ["O", 0.8351, 0.1389, 0.8496], ["O", 0.6707, 0.7932, 0.899], ["O", 0.3236, 0.6598, 0.6629], ["O", 0.6879, 0.554, 0.896], ["O", 0.5631, 0.6385, 0.7095]]}, "definitions": "The barrier for holes is the channel's valence edge less the insulator's, and that for electrons is the insulator's conduction edge less the channel's. By our own rule, the glass's valence edge passes over one filled level for every 20 anions, which in oxides usually puts it 0.2 to 0.7 eV under the highest, and with nitrogen can put it further. Its conduction edge passes over up to as many empty levels that are spread over fewer than ten atoms.", "run_times": ["r²SCAN and HSE06 on the channel's crystal (8 atoms): 8 s on 16 vCPUs (Intel Xeon).", "melt, quench and vibrations of the glass with PET-MAD, 6 runs (105 atoms): 1,976 to 2,163 s each on 4 vCPUs (AMD EPYC).", "r²SCAN relaxation of the glass in the DFT code, 6 runs (105 atoms): 172 to 545 s each on 16 vCPUs (AMD EPYC, Intel Xeon).", "levels of the glass in the DFT code, once with HSE06 and twice with dielectric-dependent PBE0, 6 runs (105 atoms): 219 to 463 s each on 16 vCPUs (AMD EPYC, Intel Xeon).", "melt and quench of the insulator on the channel with PET-MAD, 10 runs (270 atoms): 1,200 to 1,370 s each on 16 vCPUs (AMD EPYC).", "r²SCAN relaxation of the stack in the DFT code, 10 runs (366 atoms): 164 to 608 s each on 16 vCPUs (AMD EPYC, Intel Xeon)."]}